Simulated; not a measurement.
{"material": "HfO2 with La on 6.25% of the cation sites and compensating vacancies on 1.56% of the O sites, as a (001) film at +2% biaxial strain", "wanted": "its permittivity, stiffness and piezoelectric constants", "series": ["Fluorite oxides with 2 La on cation sites and 1 anion vacancy, in a cell of 32 formula units, as a (001) film at +2% strain: the host changes", "HfO2 with 2 X on cation sites and 1 anion vacancy, in a cell of 32 formula units, as a (001) film at +2% strain: the element X changes", "HfO2 with 2 La on cation sites and 1 anion vacancy, in a cell of 32 formula units, as a (001) film: the strain changes", "HfO2 with 2n La on cation sites and n anion vacancies, in a cell of 32 formula units, as a (001) film at +2% strain: the number n changes"], "method": "Plane-wave PAW DFT in our DFT code, at 0 K, in a neutral periodic cell of 32 formula units, Hf30La2O63, with a smooth cutoff centred at 570 eV (510 in HSE06). Structures were searched with the learned potential PET-MAD, and relaxed on the forces of r²SCAN+rVV10. The cations are in one fixed quasi-random arrangement. Vacancies and guest anions are on the lowest sites that a search of each stress-free phase found. The search for the tetragonal phase leans against forms in which Hf and Zr lose their eighth bond, so such a form can lie lower. The film is a bulk cell with no surfaces, whose plane is held at this strain from the same composition's stress-free polar phase (positive is tensile). It can stretch and shear out of that plane. The other phases are clamped to that plane, each in the lowest of the orientations that fit it best. One that wasn't found may last in an orientation that fits less well. Values in r²SCAN, PBEsol and LDA are each relaxed again in that functional, on its own lattice. Gaps are between the last filled and the first empty level on four k-points that include Γ, after a search for lower electronic states, and HSE06's are on the r²SCAN+rVV10 structures. Optical permittivities and Born charges are by perturbation theory, on k-points that our DFT code refines. The ions' harmonic response, the stiffness and the Berry phases are by finite differences on the k-point (¼, ¼, ¼).", "definitions": "Permittivities are relative and at fixed strain, stiffnesses are at fixed field, and piezoelectric constants are the proper ones. All are those of one domain, with no part from moving walls, hopping defects or a change of phase. Axes 1, 2 and 3 are x, y and z, which lie along or near each cell's a, b and c. In the polar phase a is the long axis, and c points along the polarisation as counted from the fluorite structure. The tetragonal phase has a cell like the fluorite's, and its fourfold axis is that of its largest shift, which is usually a. d33f is along the normal of the film, with the plane across it clamped. A mean is a third of the trace. Stiffnesses are the slopes of the stress in the strained state, and C13 is that of σ3. The effective polar frequency is that at which one vibration with all the Born charges' strength would give the ions' part of the permittivity. The shifts are means along axis 3, for a field or a strain along it, and linearity is tested only there. Coordinations are Hoppe's effective ones.", "known_errors": ["Mean errors of r²SCAN+rVV10 against measurements at room temperature, with marks that were set beforehand: monoclinic and polar fluorites' static permittivity, 17% on 4 values (mark 25%); bulk yttria-stabilised zirconia's static permittivity, 21% on 4 values (mark 20%) and 44% on 1 change with doping, which misses; doped tetragonal and cubic films' static permittivity, 41% on 6 values (mark 25%), which misses; yttria-stabilised zirconia's optical permittivity, 9% on 1 value (mark 10%).", "For HfO2 and its alloys alone, the sizes were off by these amounts: static permittivity −31 to +145% (8 values).", "For ZrO2 and its alloys alone, the sizes were off by these amounts: static permittivity −11 to +27% (6 values); optical permittivity +9% (1 value).", "Laboratories differ by up to about half on these permittivities. Stiffnesses, piezoelectric constants, strained films and uncompensated vacancies weren't checked against measurements.", "Against denser k-meshes, in one or two doped cells, the semilocal permittivities, stiffnesses and e33 moved by 0.2% at most, and the shears' e by under 2%, but the one k-point splits tetragonal HfO2's two equal principal values by up to 6%.", "In 16 polar cells VASP, along our DFT code's patterns of shifts, differed on average by 2.9% in the ions' part of ε33, 3.7% in e33 and 0.6% in C33.", "In 3 doped hafnias, the standard deviation between two or three quasi-random arrangements was 0 to 2% in the monoclinic phase's mean static permittivity, 1 to 5% in the polar one's, 18 to 39% in the tetragonal one's and 7 to 43% in e33.", "In 5 doped zirconias, the standard deviation between two or three quasi-random arrangements was 0 to 1% in the monoclinic phase's mean static permittivity, 1 to 10% in the polar one's, 2 to 7% in the tetragonal one's and 3 to 32% in e33."], "doubts": ["Some of these results are doubtful; see the notes after them."], "phases": {"polar orthorhombic (Pca2₁)": {"mean_static_permittivity": {"r²SCAN+rVV10": 24.5, "r²SCAN": 26.0, "PBEsol": 26.1, "LDA": 24.1}, "static_permittivity_normal_to_the_film": {"r²SCAN+rVV10": 25.1, "r²SCAN": 27.0, "PBEsol": 26.4, "LDA": 24.1}, "static_permittivity_11_22_33": {"r²SCAN+rVV10": [21.3, 27.0, 25.1], "r²SCAN": [21.7, 29.1, 27.0], "PBEsol": [22.5, 29.3, 26.4], "LDA": [21.4, 26.8, 24.1]}, "mean_optical_permittivity": {"r²SCAN+rVV10": 4.69, "r²SCAN": 4.65, "PBEsol": 5.09, "LDA": 5.12}, "e33_C_per_m2": {"r²SCAN+rVV10": -2.12, "r²SCAN": -2.29, "PBEsol": -2.06, "LDA": -2.05}, "e31_C_per_m2": {"r²SCAN+rVV10": -3.12, "r²SCAN": -4.07, "PBEsol": -3.07, "LDA": -2.32}, "e32_C_per_m2": {"r²SCAN+rVV10": -1.95, "r²SCAN": -2.23, "PBEsol": -1.91, "LDA": -1.69}, "e15_C_per_m2": {"r²SCAN+rVV10": -0.72, "r²SCAN": -0.94, "PBEsol": -0.71, "LDA": -0.51}, "e24_C_per_m2": {"r²SCAN+rVV10": 0.33, "r²SCAN": 0.21, "PBEsol": 0.37, "LDA": 0.47}, "d33f_pm_per_V": {"r²SCAN+rVV10": -6.29, "r²SCAN": -7.03, "PBEsol": -6.4, "LDA": -6.08}, "C11_C22_C33_GPa": {"r²SCAN+rVV10": [228, 348, 341], "r²SCAN": [145, 334, 334], "PBEsol": [220, 334, 327], "LDA": [293, 359, 341]}, "C23_C13_C12_GPa": {"r²SCAN+rVV10": [105, 65, 70], "r²SCAN": [96, 35, 38], "PBEsol": [103, 66, 69], "LDA": [114, 92, 100]}, "C44_C55_C66_GPa": {"r²SCAN+rVV10": [86, 62, 97], "r²SCAN": [82, 44, 88], "PBEsol": [80, 56, 91], "LDA": [86, 72, 104]}, "gap_eV": {"r²SCAN+rVV10": 3.94, "r²SCAN": 4.01, "PBEsol": 3.48, "LDA": 3.44, "HSE06": 5.01}, "lattice_constants_A": {"r²SCAN+rVV10": [5.369, 5.144, 5.033], "r²SCAN": [5.387, 5.158, 5.054], "PBEsol": [5.364, 5.145, 5.028], "LDA": [5.315, 5.103, 4.978]}, "what_explains_them_in_r²SCAN+rVV10": {"angles_deg": [89.8, 90.0, 90.0], "volume_per_cation_site_A3": 34.75, "density_g_per_cm3": 9.916, "by_element": {"La": {"coordination": 6.5, "bond_A": 2.405, "bader_charge_e": 2.15, "mean_born_charge_e": 4.26, "shift_against_O_pm_per_MV_per_cm": 0.93, "shift_against_O_pm_per_percent_of_strain": -2.24}, "Hf": {"coordination": 6.5, "bond_A": 2.139, "bader_charge_e": 2.73, "mean_born_charge_e": 5.17, "shift_against_O_pm_per_MV_per_cm": 0.88, "shift_against_O_pm_per_percent_of_strain": -1.38}, "O": {"coordination": 3.3, "bond_A": 2.145, "bader_charge_e": -1.37, "mean_born_charge_e": -2.6}}, "mean_stress_in_the_plane_GPa": 7.7, "anions'_mean_polar_shift_A": 0.252, "vacancies'_and_guest_anions'_sites": [{"what": "anion vacancy", "bonded_sites": ["Hf", "Hf", "La"], "nearest_dopant_A": 2.1}], "effective_polar_frequency_per_cm": 274, "ions'_part_of_the_permittivity_33": {"linear": 20.5, "between fields of ±1 MV/cm": 20.5}, "with_the_ions_clamped": {"e33_C_per_m2": 0.54, "C33_GPa": 417}, "ions'_part_of_e33_C_per_m2": {"linear": -2.65, "between strains of ±0.5%": -2.66}}}, "tetragonal (P4₂/nmc)": {"not_found": "It relaxed to a structure nearer to the monoclinic phase. It ended 0.16 Å rms from the pure monoclinic phase, with 0 atoms over 0.7 Å from its sites, and 17% of the way to the tetragonal phase."}, "monoclinic (P2₁/c)": {"orientation": "It has its long axis (when stress-free) in the film's plane and its twofold axis in the film's plane.", "mean_static_permittivity": {"r²SCAN+rVV10": 18.7, "r²SCAN": 18.9, "PBEsol": 19.2, "LDA": 18.3}, "static_permittivity_normal_to_the_film": {"r²SCAN+rVV10": 21.9, "r²SCAN": 21.6, "PBEsol": 22.0, "LDA": 20.9}, "static_permittivity's_principal_values": {"r²SCAN+rVV10": [15.7, 18.4, 22.0], "r²SCAN": [16.0, 19.0, 21.7], "PBEsol": [16.3, 19.3, 22.0], "LDA": [15.4, 18.4, 20.9]}, "mean_optical_permittivity": {"r²SCAN+rVV10": 4.54, "r²SCAN": 4.51, "PBEsol": 4.92, "LDA": 4.95}, "gap_eV": {"r²SCAN+rVV10": 4.02, "r²SCAN": 4.09, "PBEsol": 3.54, "LDA": 3.48, "HSE06": 5.07}, "lattice_constants_A": {"r²SCAN+rVV10": [5.369, 5.144, 5.143], "r²SCAN": [5.387, 5.158, 5.159], "PBEsol": [5.364, 5.145, 5.147], "LDA": [5.315, 5.103, 5.101]}, "what_explains_them_in_r²SCAN+rVV10": {"angles_deg": [90.1, 99.1, 90.0], "volume_per_cation_site_A3": 35.06, "density_g_per_cm3": 9.828, "by_element": {"La": {"coordination": 6.1, "bond_A": 2.349, "bader_charge_e": 2.14, "mean_born_charge_e": 4.3, "shift_against_O_pm_per_MV_per_cm": 1.21}, "Hf": {"coordination": 6.6, "bond_A": 2.123, "bader_charge_e": 2.72, "mean_born_charge_e": 5.12, "shift_against_O_pm_per_MV_per_cm": 0.67}, "O": {"coordination": 3.3, "bond_A": 2.131, "bader_charge_e": -1.36, "mean_born_charge_e": -2.57}}, "mean_stress_in_the_plane_GPa": -0.5, "vacancies'_and_guest_anions'_sites": [{"what": "anion vacancy", "bonded_sites": ["Hf", "Hf", "La"], "nearest_dopant_A": 2.1}], "effective_polar_frequency_per_cm": 322, "ions'_part_of_the_permittivity_33": {"linear": 17.2, "between fields of ±1 MV/cm": 17.2}}}}, "changes": {"from": "HfO2 with La on 6.25% of the cation sites and compensating vacancies on 1.56% of the O sites, as a (001) film at 0% biaxial strain", "the polar phase's static permittivity normal to the film": {"r²SCAN+rVV10": 2.1, "r²SCAN": 3.2, "PBEsol": 2.4, "LDA": 1.5, "methods_agree_on_the_sign": "yes"}, "the polar phase's e33, in C/m²": {"r²SCAN+rVV10": -0.67, "r²SCAN": -0.94, "PBEsol": -0.67, "LDA": -0.52, "methods_agree_on_the_sign": "yes"}, "the polar phase's d33 with its plane clamped, in pm/V": {"r²SCAN+rVV10": -2.37, "r²SCAN": -3.4, "PBEsol": -2.49, "LDA": -1.93, "methods_agree_on_the_sign": "yes"}}, "r²SCAN+rVV10_structure_of_the_polar_phase": {"cell_A": [[10.737, 0.0, 0.0], [0.0, 10.288, 0.0], [0.003, 0.041, 10.066]], "fractional_positions": {"La": "0.9941 0.9998 0.9971; 0.7547 0.5045 0.7534", "Hf": "0.9855 0.9918 0.4998; 0.0217 0.7517 0.7444; 0.0208 0.7539 0.2477; 0.9890 0.4895 0.0008; 0.9827 0.4925 0.4969; 0.0128 0.2597 0.7486; 0.0163 0.2628 0.2549; 0.7667 0.9881 0.7424; 0.7658 0.9972 0.2567; 0.7398 0.7687 0.0216; 0.7355 0.7609 0.4946; 0.7662 0.4917 0.2467; 0.7307 0.2540 0.9993; 0.7331 0.2557 0.4989; 0.4846 0.9909 0.9989; 0.4817 0.9942 0.4969; 0.4989 0.7641 0.7422; 0.5152 0.7564 0.2489; 0.4857 0.4896 0.0056; 0.4864 0.4877 0.5042; 0.5127 0.2504 0.7499; 0.5162 0.2571 0.2507; 0.2606 0.9916 0.7506; 0.2672 0.9928 0.2488; 0.2387 0.7520 0.9984; 0.2342 0.7566 0.4970; 0.2661 0.4853 0.7479; 0.2692 0.4919 0.2538; 0.2344 0.2621 0.0049; 0.2329 0.2548 0.5001", "O": "0.8478 0.8415 0.8689; 0.8911 0.8560 0.6254; 0.8624 0.8629 0.3797; 0.8774 0.8465 0.1369; 0.9481 0.5907 0.8232; 0.8289 0.6015 0.5546; 0.9357 0.5888 0.3125; 0.8124 0.5873 0.0542; 0.8707 0.3411 0.8827; 0.8882 0.3563 0.6215; 0.8595 0.3603 0.3765; 0.8902 0.3654 0.1316; 0.9247 0.0901 0.7929; 0.8113 0.0846 0.5604; 0.9340 0.0943 0.3210; 0.8071 0.0987 0.0852; 0.6076 0.8576 0.8806; 0.6327 0.8861 0.6277; 0.6087 0.8888 0.3779; 0.6353 0.9000 0.1304; 0.5838 0.6447 0.5938; 0.6860 0.6615 0.3188; 0.5750 0.6538 0.0761; 0.6026 0.3748 0.8827; 0.6276 0.3768 0.6212; 0.6137 0.3944 0.3739; 0.6381 0.3889 0.1267; 0.6757 0.1418 0.8294; 0.5672 0.1494 0.5754; 0.6776 0.1582 0.3262; 0.5606 0.1567 0.0755; 0.3612 0.8573 0.8720; 0.3823 0.8596 0.6196; 0.3605 0.8579 0.3719; 0.3938 0.8573 0.1220; 0.4576 0.5919 0.8287; 0.3280 0.5965 0.5790; 0.4361 0.5943 0.3299; 0.3255 0.5926 0.0779; 0.3607 0.3605 0.8770; 0.3861 0.3553 0.6273; 0.3646 0.3589 0.3793; 0.3864 0.3561 0.1290; 0.4289 0.0864 0.8217; 0.3168 0.0930 0.5751; 0.4314 0.0928 0.3238; 0.3164 0.0887 0.0708; 0.1234 0.8747 0.8645; 0.1387 0.8918 0.6194; 0.1104 0.8896 0.3742; 0.1508 0.8784 0.1311; 0.1951 0.6487 0.8229; 0.0754 0.6534 0.5713; 0.1842 0.6545 0.3247; 0.0687 0.6588 0.0695; 0.1155 0.3880 0.8772; 0.1387 0.3900 0.6276; 0.1146 0.3917 0.3782; 0.1419 0.4055 0.1276; 0.1736 0.1485 0.8332; 0.0678 0.1587 0.5700; 0.1845 0.1564 0.3253; 0.0755 0.1815 0.0848"}}, "notes_on_the_results": {"doubts": ["The polar phase's softest strain has a modulus of 57 GPa in r²SCAN+rVV10, 41 GPa in r²SCAN, 52 GPa in PBEsol and 68 GPa in LDA, so the constants d that involve it are uncertain."]}, "run_times": ["one phase's search with PET-MAD, and its r²SCAN+rVV10 relaxations in our DFT code, 3 runs (95 atoms): 858 to 1,391 s each on 4 vCPUs (AMD EPYC).", "one phase's search with PET-MAD, and its r²SCAN+rVV10 relaxations in our DFT code, 3 runs (95 atoms): 836 to 1,743 s each on 8 vCPUs (AMD EPYC).", "one phase's r²SCAN+rVV10 relaxations in our DFT code as a clamped film, with starts and steps from PET-MAD, 3 runs (95 atoms): 237 to 735 s each on 8 vCPUs (AMD EPYC, Intel Xeon).", "r²SCAN+rVV10 relaxations and responses to fields and strains, for 2 phases, in our DFT code (95 atoms): 3,293 s on 16 vCPUs (AMD EPYC).", "the phases relaxed again in r²SCAN, in our DFT code, with steps from PET-MAD (95 atoms): 544 s on 8 vCPUs (Intel Xeon).", "r²SCAN relaxations and responses to fields and strains, for 2 phases, in our DFT code (95 atoms): 1,453 s on 16 vCPUs (AMD EPYC).", "the phases relaxed again in PBEsol, in our DFT code, with steps from PET-MAD (95 atoms): 143 s on 8 vCPUs (AMD EPYC).", "PBEsol relaxations and responses to fields and strains, for 2 phases, in our DFT code (95 atoms): 1,867 s on 16 vCPUs (Intel Xeon).", "the phases relaxed again in LDA, in our DFT code, with steps from PET-MAD (95 atoms): 441 s on 8 vCPUs (Intel Xeon).", "LDA relaxations and responses to fields and strains, for 2 phases, in our DFT code (95 atoms): 1,287 s on 16 vCPUs (AMD EPYC).", "HSE06 single points in our DFT code, with a search for lower electronic states (95 atoms): 24 s on one H100."]}